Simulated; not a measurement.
{"title": "Surface group's replacement, on amorphous Si₃N₄ with 4.3 NH₂ and 4.3 NH per nm²: MeOH replaces a surface NH₂ with OMe, releasing NH₃", "sort": "surface group's replacement", "process": "Steps of this sort occur in a surface's treatment before or during atomic layer deposition. These molecules and this surface are one of many combinations that were calculated for comparison, and need not be a working process.", "equation": "NH₂* + MeOH → OMe* + NH₃", "notation": "A star marks what is bound to the surface.", "surface": "amorphous Si₃N₄ with 4.3 NH₂ and 4.3 NH per nm²", "molecules": ["MeOH, methanol", "NH₃, ammonia"], "series": [{"series": "on several surfaces: MeOH replaces a surface NH₂ with OMe, releasing NH₃", "what_changes": "the surface", "here": "amorphous Si₃N₄ with 4.3 NH₂ and 4.3 NH per nm²"}, {"series": "on amorphous Si₃N₄ with 4.3 NH₂ and 4.3 NH per nm²: HY replaces a surface NH₂ with Y, releasing NH₃", "what_changes": "the molecule HY", "here": "MeOH"}], "method": {"slab": "The slab was cut from a glass that learned NEP potentials quenched from the melt, and that r²SCAN+rVV10 relaxed to zero stress. Its lower part is held, and the cut bonds there are capped with H. The learned PET-MAD-S 1.6 annealed both the glass and the slab's top, and r²SCAN+rVV10 then chose among several forms. This is one patch of 1.2 nm² of one glass, whose sites differ from each other and from other patches'. Its top has tetrahedra that share an edge, which may be unusually reactive. For this record DFT relaxed all but the 39 held atoms of the slab's 105 (Si₃₁N₄₆H₂₈), in a periodic cell of 10.73 by 10.87 Å at 87° (1.16 nm²) that is 25 Å high. Any DFT that went into making the slab beforehand, as for its lattice constants, was done in our DFT code, another plane-wave PAW code.", "dft": "Plane-wave PAW DFT in VASP 6.6.1, with a cutoff of 500 eV, the Γ point alone, Gaussian smearing of 0.01 eV and a dipole correction. Each gas is one molecule in a box, at the same cutoff. The PAW datasets are VASP's C_GW_new, H_GW, N_GW_new, O_GW_new and Si, whose projectors are applied in real space on slabs. Structures were converged on r²SCAN+rVV10's own forces, to 0.03 eV/Å unless a doubt says otherwise, by our optimiser, in which a learned potential only chooses the next point. Each energy is then a single point from a fresh start, with its total moment held at a whole number. Where a closed shell on a slab had orbitals that polarise easily, or a narrow gap, a start with opposed moments was tried too, and a triplet if that won, if the gap was narrow or, in r²SCAN+rVV10, if one atom had filled and empty levels close together. A molecule with a small gap was tried at other total moments. Other methods began from r²SCAN+rVV10's moments, and on a slab kept an open shell's total. The lowest state is given, and that search can miss a lower one. The values in HSE06-D3(BJ), rev-vdW-DF2 and RPBE are such single points on r²SCAN+rVV10's structures, and not those methods' own minima or saddles. RPBE has no dispersion term, so can put a state that dispersion binds, as it does a large adsorbed molecule, far too high. Short launches in RPBE start each run, seed its spins, and print the charges of r²SCAN+rVV10's orbitals, which they then hold still. Their energies and forces, of which VASP can warn, aren't used.", "search": "Paths were searched with the potential PET-MAD (PET-MAD-S 1.6, learned from r²SCAN without spin), with D3(BJ) added. From 5 choices of reacting atoms it relaxed 224 poses with the bonds half made, tried to climb from 35 of them to saddles, and drove the bonds from 20 other starts, and found 42 paths, repeats included. The choices were of these sorts: in place of an NH₂ bonded to one Si, with the molecule's hydrogen going straight to the NH₂; in place of an NH₂ bonded to one Si, with the molecule's proton passed on by an NH₂ bonded to one Si. A second learned potential made 161 further searches for saddles and relaxed 200 poses of the adsorbed gas. The path that is given began as the second potential's proposal. 8 of the lowest paths were then tried in DFT. The record gives one that runs downhill from the gas if there is one, and otherwise the lowest, preferring those without side reactions. Each saddle has a negative curvature in DFT, and was followed down on both sides. A lower path, or another reaction altogether, may exist. Any barrier between the gas and the path's start wasn't searched for in DFT.", "zero_point_terms": "They are harmonic, from the vibrations of 14 atoms at and around the reacting bonds, with all the others held. Each is for r²SCAN+rVV10's own states, and needn't suit a method whose value is between others. DFT's are from central differences of 0.03 Å, which soften the turning of an X–H, so that a free H₂'s or HF's reads up to about 200i cm⁻¹. "}, "known_errors": ["This sort of step hasn't been checked against measurements. Where 17 of our saddles' energies from the gas were set against experiments, mostly for small molecules on silicon and metals, r²SCAN+rVV10 was off by 0.38 eV on average (70% of their mean size), and too low in 16. On the same structures the error was 0.30 eV (55%) in rev-vdW-DF2, 0.28 eV (51%) in RPBE. These checks, and any counts of repeated searches, are from calculations in our DFT code, another code. On our DFT code's structures for 81 cases, VASP's barriers and energies differed from that code's by a mean 0.016 eV in r²SCAN+rVV10 (1.4% of their mean size), by 0.009 eV or less in HSE06-D3(BJ) and RPBE (under 1%), and by 0.031 eV in rev-vdW-DF2 (3%). In the 38 quickest of 64 cases that were repeated whole, r²SCAN+rVV10's values differed by a median 0.013 eV (1%). But three of those searches ended with another path or site, and had values up to fourfold, or 1.5 eV, apart.", "In 97 random steps of this kind, searched with one potential, a second search with twice the tries found a path more than 0.1 eV lower, or one with no barrier, in 16, where barriers averaged 0.9 eV. Three slower ones hadn't ended, and neither search can find a mechanism that wasn't among its routes.", "In our DFT code, a finer k-mesh moved barriers and reaction energies by under 0.01 eV on average (under 1%), and by 0.17 eV at most.", "Energies are electronic ones, extrapolated to no smearing, with no zero-point, thermal or entropy terms and no spin–orbit coupling. They hold for this slab and coverage, and the slab's size wasn't varied for this case."], "doubts": ["Some of these results are doubtful; see the notes after them."], "reacting_bonds": {"site_and_mechanism": "in place of an NH₂ bonded to one Si, with the molecule's hydrogen going straight to the NH₂", "bonds_to_form": ["H111–N100", "Si64–O107"], "bonds_to_break": ["O107–H111"], "bonds_free_to_break_or_stay": ["Si64–N100"]}, "outcome": "One saddle was found on the path.", "values": [{"quantity": "barrier, for a part of the step", "definition": "The energy of the saddle less that of the adsorbed complex. The path itself starts 0.32 eV above the latter, and no barrier between those two was calculated.", "eV": {"r²SCAN+rVV10": 1.43, "HSE06-D3(BJ)": 1.53, "rev-vdW-DF2": 1.37, "RPBE": 1.69}, "agreement": "The slab's 3 methods with dispersion span 0.16 eV, or 11% of r²SCAN+rVV10's value.", "zero_point_term_to_add_eV": {"r²SCAN+rVV10": 0.01}}, {"quantity": "saddle's energy from the gas, for a part of the step", "definition": "The energy of the saddle less that of the reactants apart. It's negative where the saddle lies below the gas's level.", "eV": {"r²SCAN+rVV10": 0.63, "HSE06-D3(BJ)": 0.77, "rev-vdW-DF2": 0.62, "RPBE": 1.49}, "agreement": "The slab's 3 methods with dispersion agree on the sign, and span 0.15 eV, or 24% of r²SCAN+rVV10's value. RPBE, without dispersion, has the same sign as r²SCAN+rVV10.", "zero_point_term_to_add_eV": {"r²SCAN+rVV10": 0.06}}, {"quantity": "reverse barrier, for a part of the step", "definition": "The energy of the saddle less that of the path's end.", "eV": {"r²SCAN+rVV10": 0.03, "HSE06-D3(BJ)": 0.06, "rev-vdW-DF2": 0.03, "RPBE": -0.02}, "agreement": "The slab's 3 methods with dispersion span 0.03 eV.", "zero_point_term_to_add_eV": {"r²SCAN+rVV10": -0.07}}, {"quantity": "adsorption energy", "definition": "The energy of the adsorbed complex less that of the reactants apart. It's negative where the gas binds, before it reacts. Only places near the reacting sites were searched.", "eV": {"r²SCAN+rVV10": -0.8, "HSE06-D3(BJ)": -0.77, "rev-vdW-DF2": -0.75, "RPBE": -0.2}, "agreement": "The slab's 3 methods with dispersion agree on the sign, and span 0.05 eV, or 6% of r²SCAN+rVV10's value. RPBE, without dispersion, has the same sign as r²SCAN+rVV10.", "zero_point_term_to_add_eV": {"r²SCAN+rVV10": 0.05}}, {"quantity": "reaction energy", "definition": "The energy of the products apart less that of the reactants apart. It's negative where the step releases energy. The surface after was relaxed from this path's end, and may not be in its lowest form.", "eV": {"r²SCAN+rVV10": -0.66, "HSE06-D3(BJ)": -0.6, "rev-vdW-DF2": -0.62, "RPBE": -0.51}, "agreement": "The slab's 3 methods with dispersion agree on the sign, and span 0.06 eV, or 9% of r²SCAN+rVV10's value. RPBE, without dispersion, has the same sign as r²SCAN+rVV10.", "zero_point_term_to_add_eV": {"r²SCAN+rVV10": -0.02}}, {"quantity": "reaction energy before anything leaves", "definition": "The energy of the path's end less that of the reactants apart.", "eV": null, "withheld_because": ["At the path's end what is to leave hasn't yet parted from its centre, so that state isn't the product."]}, {"quantity": "desorption energy of what leaves", "definition": "The energy of the products apart less that of the path's end. It includes the surface's relaxation afterwards, and no barrier to it was searched for.", "eV": null, "withheld_because": ["At the path's end what is to leave hasn't yet parted from its centre, so that state isn't the product."]}], "notes": ["A separate search over sites and conformers found no product of this equation alone that lies more than 0.05 eV below this path's.", "No rate is given, since the barrier or the vibrations that were calculated don't support one.", "HSE06-D3(BJ)'s exact exchange is on VASP's coarser grid (PRECFOCK = Fast). "], "states": {"about": "All of these are r²SCAN+rVV10's, unless a key names another method. An atom's number is its place in the cell, and a bonded neighbour is any atom within about 1.3 times the sum of the covalent radii, which at a saddle can be a mere contact. Energies count from the surface before the step, with any arriving gas far away. An imaginary wavenumber is from DFT's curvature along a direction that the optimiser's model gave, so its size is roughly a lower limit. Stiff vibrations are the harmonic ones above 1300 cm⁻¹, of the atoms around the reacting bonds alone. A slab's gap and edges are those of the whole thin slab at its k-points, surface states and underside included, so they aren't the material's own. Where a molecule has no bound empty level, its LUMO is a state of its box. The dipole is the whole cell's, and is positive where its positive end is on top. Bader's charges are left out where their basins were doubtful, and on a slab with covalent bonds between like atoms, where their signs can mislead. Hirshfeld's are on another scale, and are usually several times smaller. ", "in_order": [{"state": "the surface before the step", "is": "a minimum", "lengths_Å": {"Si64–N100": 1.74}, "stiff_vibrations_per_cm": [1567, 3461, 3483, 3569], "bonded_neighbours_Å": {"Si64": "N65 1.69, N43 1.69, N55 1.72, N100 1.74", "N100": "H102 1.01, H101 1.01, Si64 1.74"}, "hirshfeld_charges_e": {"Si64": 0.46, "N100": -0.28}, "gap_eV": {"r²SCAN+rVV10": 3.74, "HSE06-D3(BJ)": 4.34}, "band_edges_from_the_vacuum_eV": {"r²SCAN+rVV10": {"highest_filled": -4.51, "lowest_empty": -0.78}, "HSE06-D3(BJ)": {"highest_filled": -5.17, "lowest_empty": -0.83}}, "dipole_e_Å": 0.49}, {"state": "the arriving gas", "is": "a molecule of CH₄O", "lengths_Å": {"O107–H111": 0.96}, "stiff_vibrations_per_cm": [1370, 1464, 1486, 1502, 2982, 3036, 3113, 3803], "bonded_neighbours_Å": {"O107": "H111 0.96, C106 1.42", "H111": "O107 0.96"}, "hirshfeld_charges_e": {"O107": -0.24, "H111": 0.16}, "homo_lumo_gap_eV": {"r²SCAN+rVV10": 6.37, "HSE06-D3(BJ)": 7.05}}, {"state": "the adsorbed complex", "is": "a minimum off the path, the lowest that was found with the gas whole, which may lie at another site", "energy_eV": -0.8, "lengths_Å": {"O107–H111": 0.99, "H111–N97": 1.94, "O107–H101": 2.19}, "bonded_neighbours_Å": {"N97": "H98 1.02, H99 1.02, Si63 1.75", "H101": "N100 1.02", "O107": "H111 0.99, C106 1.42", "H111": "O107 0.99"}, "hirshfeld_charges_e": {"N97": -0.27, "H101": 0.09, "O107": -0.22, "H111": 0.1}, "gap_eV": {"r²SCAN+rVV10": 3.8, "HSE06-D3(BJ)": 4.44}, "dipole_e_Å": 0.41}, {"state": "the path's start", "is": "a minimum", "energy_eV": -0.48, "lengths_Å": {"H111–N100": 2.02, "Si64–O107": 3.56, "O107–H111": 0.98, "Si64–N100": 1.74}}, {"state": "the saddle", "is": "a saddle", "energy_eV": 0.63, "lengths_Å": {"H111–N100": 1.13, "Si64–O107": 2.6, "O107–H111": 1.43, "Si64–N100": 1.83}, "angles_deg": {"O107–H111–N100": 152, "Si64–N100–H111": 88, "H111–O107–Si64": 55, "N100–Si64–O107": 65}, "imaginary_wavenumber_per_cm": 280, "bonded_neighbours_Å": {"Si64": "N43 1.65, N65 1.68, N55 1.69, N100 1.83", "N100": "H101 1.02, H102 1.02, H111 1.13, Si64 1.83", "O107": "C106 1.40, Si59 1.96", "H111": "N100 1.13"}, "hirshfeld_charges_e": {"Si64": 0.46, "N100": -0.16, "O107": -0.2, "H111": 0.1}, "gap_eV": {"r²SCAN+rVV10": 3.52, "HSE06-D3(BJ)": 4.09}, "dipole_e_Å": 0.62, "other_bonds_since_the_reactants": "Si59–O107 formed"}, {"state": "the path's end", "is": "a minimum", "energy_eV": 0.6, "lengths_Å": {"H111–N100": 1.02, "Si64–O107": 2.37, "O107–H111": 1.99, "Si64–N100": 1.86}, "bonded_neighbours_Å": {"Si64": "N43 1.68, N55 1.68, N65 1.69, N100 1.86", "N100": "H101 1.02, H111 1.02, H102 1.04, Si64 1.86", "O107": "C106 1.40, Si59 1.85", "H111": "N100 1.02"}, "hirshfeld_charges_e": {"Si64": 0.46, "N100": -0.13, "O107": -0.22, "H111": 0.14}, "gap_eV": {"r²SCAN+rVV10": 3.41, "HSE06-D3(BJ)": 3.98}, "dipole_e_Å": 0.69, "other_bonds_since_the_reactants": "Si59–O107 formed"}, {"state": "the surface after the step", "is": "a minimum", "lengths_Å": {"Si64–O107": 1.65}, "stiff_vibrations_per_cm": [1469, 1487, 1489, 2974, 3037, 3085, 3448], "bonded_neighbours_Å": {"Si64": "O107 1.65, N43 1.68, N65 1.69, N55 1.71", "O107": "C106 1.42, Si64 1.65"}, "hirshfeld_charges_e": {"Si64": 0.47, "O107": -0.21}, "gap_eV": {"r²SCAN+rVV10": 3.85, "HSE06-D3(BJ)": 4.48}, "band_edges_from_the_vacuum_eV": {"r²SCAN+rVV10": {"highest_filled": -4.59, "lowest_empty": -0.74}, "HSE06-D3(BJ)": {"highest_filled": -5.21, "lowest_empty": -0.73}}, "dipole_e_Å": 0.45}, {"state": "the leaving gas", "is": "a molecule of NH₃", "lengths_Å": {"H111–N100": 1.01}, "stiff_vibrations_per_cm": [1663, 1666, 3449, 3569, 3575], "bonded_neighbours_Å": {"N100": "H111 1.01, H101 1.01, H102 1.01", "H111": "N100 1.01"}, "hirshfeld_charges_e": {"N100": -0.3, "H111": 0.1}, "homo_lumo_gap_eV": {"r²SCAN+rVV10": 6.2, "HSE06-D3(BJ)": 6.75}}]}, "structures": {"about": "Positions in Å of the reacting groups and the atoms that hold them, with the vacuum along +z. The slab is periodic in its plane, so two bonded atoms may be printed a cell apart. The minima and saddles are r²SCAN+rVV10's.", "the path's start": "N43 7.05 7.58 11.09; N55 8.95 8.86 12.37; Si59 10.63 8.58 12.43; Si64 7.93 7.49 12.53; N65 8.68 5.98 12.46; N100 7.26 7.50 14.14; H101 6.63 6.74 14.39; H102 6.90 8.37 14.50; C106 9.57 5.82 16.37; O107 9.86 6.86 15.46; H108 9.10 6.19 17.29; H109 8.93 5.05 15.92; H110 10.52 5.34 16.65; H111 9.01 7.16 15.08", "the saddle": "N43 7.01 7.59 11.04; N55 8.92 8.86 12.35; Si59 10.56 8.46 12.84; Si64 7.96 7.47 12.40; N65 8.59 5.91 12.38; N100 7.18 7.55 14.06; H101 6.67 6.73 14.37; H102 6.62 8.39 14.15; C106 10.10 6.64 15.23; O107 9.64 7.64 14.37; H108 9.39 6.51 16.06; H109 10.22 5.67 14.72; H110 11.07 6.89 15.69; H111 8.22 7.65 14.49", "the path's end": "N43 7.01 7.60 11.08; N55 8.92 8.88 12.32; Si59 10.54 8.45 12.84; Si64 8.01 7.47 12.42; N65 8.57 5.88 12.35; N100 6.97 7.55 13.96; H101 6.38 6.74 14.13; H102 6.38 8.39 13.81; C106 10.00 6.61 15.07; O107 9.58 7.61 14.19; H108 9.22 6.42 15.82; H109 10.21 5.66 14.55; H110 10.91 6.89 15.63; H111 7.66 7.68 14.70"}, "notes_on_the_results": {"doubts": ["Si64–N100 is still whole at the path's end. No saddle was sought for its breaking, so the saddles given are those of other parts of the step.", "The products apart lie below the path's end, so the surface or the molecule has rearranged, and the desorption energy is no plain binding energy."]}, "run_times": ["search for the step's paths with the learned potential PET-MAD and D3(BJ) (111 atoms): 6,772 s on 16 vCPUs (AMD EPYC).", "first guesses at the step's saddles with the learned potential PET-MAD and D3(BJ) (111 atoms): 471 s on 16 vCPUs (AMD EPYC).", "searches for saddles and their ends with a learned potential, and not DFT, 3 runs (111 atoms): 15 to 258 s each on one shared H100.", "turning groups about their bonds, with no energies: 4 s on 4 vCPUs (AMD EPYC).", "relaxations with a learned potential, and not DFT, 2 runs (107 to 111 atoms): 21 to 34 s each on one shared H100.", "checks of the proposed structures with the learned potential PET-MAD and D3(BJ), 2 runs (111 atoms): 35 to 270 s each on 8 vCPUs (AMD EPYC, Intel Xeon).", "r²SCAN+rVV10 relaxation in VASP, with the learned potential PET-MAD choosing the steps, 11 runs (105 to 111 atoms): 209 to 660 s each on 32 vCPUs (AMD EPYC, Intel Xeon).", "r²SCAN+rVV10 single point in VASP, after a rough start in RPBE, 14 runs (105 to 111 atoms): 165 to 316 s each on 32 vCPUs (AMD EPYC, Intel Xeon).", "r²SCAN+rVV10 relaxation of a molecule in VASP, with the learned potential PET-MAD choosing the steps, 2 runs (4 to 6 atoms): 112 to 160 s each on 8 vCPUs (AMD EPYC, Intel Xeon).", "r²SCAN+rVV10 single point of a molecule in VASP, after a rough start in RPBE, 2 runs (4 to 6 atoms): 79 to 90 s each on 8 vCPUs (AMD EPYC, Intel Xeon).", "r²SCAN+rVV10 search for saddles and their ends in VASP, with the learned potential PET-MAD choosing the steps (111 atoms): 5,347 s on 32 vCPUs (AMD EPYC).", "search for the lowest product with the learned potential PET-MAD and D3(BJ) (111 atoms): 506 s on 16 vCPUs (AMD EPYC).", "rev-vdW-DF2 single point of a molecule in VASP, after a rough start in RPBE, 2 runs (4 to 6 atoms): 29 to 44 s each on 8 vCPUs (AMD EPYC, Intel Xeon).", "RPBE single point of a molecule in VASP, after a rough start in RPBE, 2 runs (4 to 6 atoms): 16 to 26 s each on 8 vCPUs (AMD EPYC).", "HSE06-D3(BJ) single point of a molecule in VASP, after a rough start in RPBE, 2 runs (4 to 6 atoms): 24 to 29 s each on 8 vCPUs (AMD EPYC, Intel Xeon).", "rev-vdW-DF2 single point in VASP, after a rough start in RPBE, 5 runs (105 to 111 atoms): 116 to 159 s each on 16 vCPUs (AMD EPYC, Intel Xeon).", "RPBE single point in VASP, after a rough start in RPBE, 5 runs (105 to 111 atoms): 100 to 143 s each on 16 vCPUs (AMD EPYC, Intel Xeon).", "HSE06-D3(BJ) single point in VASP, after a rough start in RPBE, 5 runs (105 to 111 atoms): 177 to 322 s each on 32 vCPUs (AMD EPYC, Intel Xeon).", "r²SCAN+rVV10 force constants by finite differences in VASP, 5 runs (105 to 111 atoms): 1,685 to 5,455 s each on 32 vCPUs (AMD EPYC, Intel Xeon).", "r²SCAN+rVV10 force constants by finite differences in VASP, 2 runs (4 to 6 atoms): 396 to 867 s each on 8 vCPUs (AMD EPYC)."]}